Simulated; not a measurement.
{"formula": "La2Rh5C3", "space_group": "P4/mbm", "property": "relaxed structure and formation energy", "method": {"name": "r²SCAN", "program": "dft", "known_error": "On alloys and other crystals with few anions or none in our tests, it missed measured formation enthalpies by 0.05 eV per atom and volumes by 1.5% on average. Its competing phases and elements may have used any of our builds. Put on one zero, their energies agreed within 0.13 meV per atom in nine of ten, but about one magnetic run in fifty ended in another state."}, "notes": ["A learned potential took the relaxation's first steps, and DFT finished it. No distortion of lower symmetry was looked for, except any that an order of spins or orbitals brings, so the crystal may be unstable against one.", "The hull is built from a list of measured and predicted phases of these elements, in the same method. Most of those were relaxed by a learned potential and then loosely by DFT, which in a few left the potential's cell as it was.", "In our tests the cohesive energies of 22 transition metals missed by 0.4 eV per atom on average, and a compound carries its elements' errors in proportion.", "The states at the Fermi level are averaged over about 0.1 eV.", "A label such as Rh1 counts that element's sites, in the structure's order.", "The formation energy is relative to double hcp La, fcc Rh and graphite.", "Our list of phases has no other structure of this formula, so none was compared."], "values": {"formation_energy_eV_per_atom": -0.447, "energy_above_hull_meV_per_atom": 0, "cohesive_energy_eV_per_atom": 6.24, "band_gap_eV": 0.0, "states_at_fermi_level_per_eV_per_atom": 0.59, "unenhanced_sommerfeld_coefficient_mJ_per_K2_per_mol_of_atoms": 1.39, "density_g_per_cm3": 8.64, "volume_Å3_per_atom": 15.92, "magnetic_order": "none", "dimensions_of_bonding": 3, "is_polar": false, "nearest_neighbours_Å": {"C–C": 1.34, "Rh–C": 2.02, "La–C": 2.95}, "neighbours": {"La": "4 C at 2.95 Å and 10 Rh (8 at 3.12 and 2 at 3.31 Å)", "Rh1": "2 C at 2.04 Å (180° apart), 8 Rh at 2.87 Å and 4 La at 3.31 Å", "Rh2": "2 C at 2.02 and 2.05 Å (155° apart), 5 Rh (1 at 2.61, 2 at 2.86 and 2 at 2.87 Å) and 4 La at 3.12 Å", "C1": "6 Rh (4 at 2.02 and 2 at 2.04 Å) [CRh₆ octahedron]", "C2": "1 C at 1.34 Å, 2 Rh at 2.05 Å and 4 La at 2.95 Å"}, "lowest_mixture_of_other_formulas": [{"formula": "LaRh3", "space_group": "P6_3/mmc", "share_of_atoms": 0.4, "formation_energy_eV_per_atom": -0.553, "structure_is_from": "the Materials Project"}, {"formula": "LaRh2", "space_group": "Fd-3m", "share_of_atoms": 0.3, "formation_energy_eV_per_atom": -0.731, "structure_is_from": "the Materials Project"}, {"formula": "C", "share_of_atoms": 0.3}], "energy_above_that_mixture_meV_per_atom": -7}, "structure": {"cell": {"a": 8.838, "c": 4.076}, "sites": [["La", "4g", 0.1625, 0.6625, 0], ["Rh", "2a", 0, 0, 0], ["Rh", "8j", 0.0757, 0.2158, 0.5], ["C", "2b", 0, 0, 0.5], ["C", "4h", 0.4465, 0.9465, 0.5]], "relaxed_in": "r²SCAN", "before_relaxation": {"source": "a guess, made by putting other elements into another crystal's structure, and relaxing or resizing it with learned potentials", "space_group": "P4/mbm", "cell": {"a": 8.825, "c": 4.057}, "sites": [["La", "4g", 0.1613, 0.6613, 0], ["Rh", "2a", 0, 0, 0], ["Rh", "8j", 0.0734, 0.2161, 0.5], ["C", "2b", 0, 0, 0.5], ["C", "4h", 0.446, 0.946, 0.5]]}}, "notes_on_the_results": {"notes": ["Through its 4 C, La shares a face with 1 La, and edges with 4 La. That count leaves out Rh.", "The relaxed crystal is itself among the listed phases, one built by analogy with a form of La₂Ni₅C₃.", "No lower state came from starting with parallel or opposed spins."]}, "run_times": {"relaxation_and_ground_state": ["The learned potential PET-MAD, first guess at the structure, which DFT may not use (20 atoms): 12 s on 4 vCPUs (AMD EPYC).", "r²SCAN single point, 6 runs (20 atoms): from 21 s (96 k-points, light settings) to 59 s (108 k-points, spin-polarised, light settings) on 4 vCPUs (Intel Xeon), summing to 3.9 min.", "r²SCAN single point, 5 runs: from 16 s (20 atoms, 256 k-points) to 44 s (40 atoms, 48 k-points, spin-polarised, light settings) on 16 vCPUs (Intel Xeon), summing to 2.4 min.", "r²SCAN relaxation (20 atoms, 126 k-points, 6 steps): 16 s on 16 vCPUs (Intel Xeon).", "r²SCAN single point with band energies (20 atoms, 160 k-points, bands at 93 k-points): 28 s on 16 vCPUs (Intel Xeon).", "Together these used 66 vCPU-minutes."]}}